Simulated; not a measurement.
{"formula": "Rb3YTa2O8", "space_group": "P-3m1", "property": "refractive index and optical absorption", "method": {"name": "r²SCAN by independent particles, moved to HSE06's gap, without excitons, local fields, phonons or spin–orbit coupling", "program": "dft", "known_error": "In our tests on 54 crystals with direct gaps over 1.2 eV, it missed the refractive index measured below the gap by 3% on average, while Abbe numbers were about a quarter too high, and absorption near the edge was often only half the measured."}, "notes": ["The onsets share the error of HSE06's gap. In our tests on 35 oxides of early transition metals to which it gave over 4 eV, HSE06's gap was always wider than the measured one, mostly an edge of absorption, by 1.0 eV on average.", "The remaining notes are on the crystal's structure and ground state.", "In a wide-gap oxide of Ti, V, Nb, Ta, Mo or W, the gap in r²SCAN is typically 0 to 15% below the measured edge of absorption, by our tests."], "structure": {"cell": {"a": 6.193, "c": 7.914}, "sites": [["Rb", "1a", 0, 0, 0], ["Rb", "2d", "1/3", "2/3", 0.3153], ["Y", "1b", 0, 0, 0.5], ["Ta", "2d", "1/3", "2/3", 0.7541], ["O", "2d", "1/3", "2/3", 0.9814], ["O", "6i", 0.1702, 0.8298, 0.6702]], "relaxed_in": "r²SCAN", "starting_structure": "a calculated one from the Alexandria database"}, "values": {"refractive_index_at_long_wavelengths": 1.75, "electronic_permittivity": 3.06, "refractive_index_at_589_nm": 1.77, "refractive_index_at_589_nm_by_polarisation": {"across c": 1.75, "along c": 1.81}, "birefringence_at_long_wavelengths": 0.052, "birefringence_at_589_nm": 0.055, "abbe_number": 45, "onset_of_direct_absorption_at_1_per_μm_eV": 6.19, "onset_above_band_gap_eV": 0.3, "onset_of_direct_absorption_at_10_per_μm_eV": 6.74, "direct_absorption_at_589_nm_per_μm": 0, "efficiency_of_an_ideal_solar_cell_0.5_μm_thick_by_direct_absorption_percent": 0.0}, "ground_state": {"method": "r²SCAN", "program": "dft", "energy_above_hull_meV_per_atom": 19, "magnetic_order": "none"}, "notes_on_the_results": {"notes": ["Every transition is moved up by 0.90 eV, which makes the least direct gap 5.97 eV, as in HSE06. The band gap in HSE06 is 5.89 eV, and without phonons nothing is absorbed between the two.", "The transition across r²SCAN's least direct gap, at Γ, is weak: its Kane energy 2|p|²/m is 0.47 eV, as a mean over polarisations (0.70 across c and 0.00 along c). That is summed over the 2 transitions within about 0.03 eV of the lowest. The first transition at that point whose mean Kane energy is 1 eV or more lies 0.23 eV higher.", "The polarisations' onsets lie close together: their spread, from where one reaches 1 per μm to where all do, is 0.01 eV.", "Up to 13 eV, the mean ε₂, smoothed by 0.1 eV, has peaks of 5.0 at 8.1 eV, 3.4 at 9.0 eV and 4.3 at 10.6 eV."]}, "run_times": {"this_property": ["HSE06 single point with band energies (14 atoms, 18 k-points, bands at 2 k-points): 20 s on 16 vCPUs (Intel Xeon).", "r²SCAN single point with independent-particle optics (14 atoms, 100 k-points, 123 bands, k·p interpolation between the k-points): 54 s on 4 vCPUs (Intel Xeon).", "r²SCAN single point with independent-particle optics (14 atoms, 100 k-points, 1 k-point for the optics, 46 empty bands): 18 s on 4 vCPUs (Intel Xeon).", "Together these used 10 vCPU-minutes."]}}